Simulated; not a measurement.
{"formula": "ZrMnAl", "space_group": "Imma", "property": "relaxed structure and formation energy", "method": {"name": "r²SCAN", "program": "dft", "known_error": "On magnetic metals in our tests, it missed measured formation enthalpies by 0.08 eV per atom and volumes by 2% on average. Its competing phases and elements may have used any of our builds. Put on one zero, their energies agreed within 0.13 meV per atom in nine of ten, but about one magnetic run in fifty ended in another state."}, "notes": ["A learned potential took the relaxation's first steps, and DFT finished it. No distortion of lower symmetry was looked for, except any that an order of spins or orbitals brings, so the crystal may be unstable against one.", "In our tests the cohesive energies of 22 transition metals missed by 0.4 eV per atom on average, and a compound carries its elements' errors in proportion.", "The states at the Fermi level are averaged over about 0.1 eV.", "The formation energy is relative to ω-Zr (lower in r²SCAN than its usual form), antiferromagnetic δ-Mn (lower in r²SCAN than its usual form) and fcc Al.", "r²SCAN can give a metal moments that are too large, or that the real one lacks, and can choose the wrong order.", "r²SCAN's large moments on Mn made several metals' volumes over 5% too large in our tests."], "structure": {"cell": {"a": 5.34, "b": 5.307, "c": 7.362}, "sites": [["Zr", "4e", 0, 0.25, 0.6231], ["Mn", "4c", 0.25, 0.25, 0.25], ["Al", "4a", 0, 0, 0]], "relaxed_in": "r²SCAN", "before_relaxation": {"source": "a calculated one from the Alexandria database", "space_group": "Imma", "cell": {"a": 5.209, "b": 5.252, "c": 7.231}, "sites": [["Zr", "4e", 0, 0.25, 0.6176], ["Mn", "4c", 0.25, 0.25, 0.25], ["Al", "4a", 0, 0, 0]]}}, "values": {"formation_energy_eV_per_atom": -0.421, "energy_above_hull_meV_per_atom": 26, "cohesive_energy_eV_per_atom": 4.59, "band_gap_eV": 0.0, "states_at_fermi_level_per_eV_per_atom": 0.68, "unenhanced_sommerfeld_coefficient_mJ_per_K2_per_mol_of_atoms": 1.59, "density_g_per_cm3": 5.51, "volume_Å3_per_atom": 17.39, "magnetic_order": "ferrimagnetic", "kind_of_order_is_decided_in_this_method": true, "net_moment_μB_per_formula_unit": 2.39, "dimensions_of_bonding": 3, "is_polar": false, "nearest_neighbours_Å": {"Mn–Al": 2.63, "Zr–Mn": 3.05}, "neighbours": {"Zr": "6 Mn (2 at 3.05 and 4 at 3.11 Å), 6 Al (2 at 3.08 and 4 at 3.12 Å) and 4 Zr (2 at 3.21 and 2 at 3.26 Å)", "Mn": "4 Al at 2.63 Å, 2 Mn at 2.67 Å and 6 Zr (2 at 3.05 and 4 at 3.11 Å) [icosahedron]", "Al": "4 Mn at 2.63 Å, 2 Al at 2.65 Å and 6 Zr (2 at 3.08 and 4 at 3.12 Å) [icosahedron]"}, "lowest_mixture_of_other_formulas": [{"formula": "Zr2MnAl3", "space_group": "P6_3/mmc", "share_of_atoms": 0.667, "formation_energy_eV_per_atom": -0.544, "structure_is_from": "OQMD"}, {"formula": "ZrMn2", "space_group": "P6_3/mmc", "share_of_atoms": 0.333, "formation_energy_eV_per_atom": -0.171, "structure_is_from": "the Materials Project"}], "energy_above_that_mixture_meV_per_atom": -1}, "notes_on_the_results": {"notes": ["The hull is built from a list of measured and predicted phases of these elements, in the same method. Most of those were relaxed by a learned potential and then loosely by DFT, which in a few left the potential's cell as it was. Where a further search of such a phase's structure and magnetic order ended lower and lowers the hull, that result counts.", "The crystal lies 26 meV per atom above another structure of this formula, one from our own calculations in space group Cmcm. That structure has a formation energy of −0.447 eV per atom and 17.3 Å³ per atom, and is listed with 12 atoms in its primitive cell. On its own mesh of k-points, that structure's gap is zero in r²SCAN."]}, "run_times": {"relaxation_and_ground_state": ["The learned potential PET-OMat, first guess at the structure, which DFT may not use (6 atoms): 14 s on 4 vCPUs (AMD EPYC).", "r²SCAN single point, 2 runs (6 atoms, spin-polarised): 14 s (5×5×5 k-mesh) and 24 s (432 k-points, light settings) on 4 vCPUs (AMD EPYC).", "r²SCAN relaxation, 6 runs (spin-polarised): from 11 s (6 atoms, 7×7×7 k-mesh, 5 steps) to 25 s (12 atoms, 196 k-points, 6 steps) on 16 vCPUs (AMD EPYC), summing to 1.9 min.", "r²SCAN single point, 4 runs (spin-polarised): from 14 s (6 atoms, 8×8×8 k-mesh, light settings) to 17 s (6 atoms, 432 k-points, light settings) on 4 vCPUs (AMD EPYC), summing to 63 s.", "r²SCAN single point, 11 runs (spin-polarised): from 6 s (12 atoms, 216 k-points, light settings) to 25 s (12 atoms, 500 k-points) on 16 vCPUs (AMD EPYC), summing to 2.8 min.", "r²SCAN single point with band energies (6 atoms, 10×10×10 k-mesh, bands at 326 k-points, spin-polarised): 18 s on 16 vCPUs (AMD EPYC).", "Together these used 87 vCPU-minutes."]}}